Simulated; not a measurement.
{"formula": "BaSrPtAu", "space_group": "P3m1", "property": "optical response and colour of a metal", "method": {"name": "r²SCAN", "program": "dft", "known_error": "In our tests on 21 metals, its reflectance near 633 nm missed the measured one by 4 percentage points in the median, but by 19 to 28 in copper, TiN and AuAl₂, and in an earlier test by 38 in VN."}, "notes": ["The spectrum is that of independent particles, without local fields or spin–orbit coupling. The free electrons' damping isn't calculated, but taken as 0.1 eV. The transitions between bands are smeared by 0.1 eV, and their lifetimes, which would smooth peaks and dips, are left out.", "A reflectance is a flat surface's at normal incidence, and the colour is that of its mirror reflection in daylight. They and ε are means over polarisations. The film is free-standing and has that mean ε, and the sunlight is AM1.5G. The sphere is far smaller than the wavelength, and a value for a range is a mean over photon energy. The dip is the lowest clear local minimum from 390 to 750 nm, and its place is only rough.", "r²SCAN puts the filled d bands of Au too high, so any transitions from them begin too low, in a true metal by some tenths of an eV.", "The lowest plasmon is taken as the first energy at which ε₁ rises through zero with an ε₂ under 2, or under 5 if that zero is sharp. The strongest peak of energy loss can lie far higher."], "values": {"unscreened_plasma_energy_of_free_electrons_eV": 4.18, "least_unscreened_plasma_energy_over_polarisations_eV": 2.64, "polarisation_of_plasmon_and_onset": "along c", "lowest_plasmon_eV": 7.97, "interband_onset_eV": null, "reflectance_percent": {"450 nm": 24, "550 nm": 38, "633 nm": 48, "650 nm": 49}, "permittivity_at_633_nm": {"ε1": -3.0, "ε2": 7.9}, "dip_in_reflectance": {"wavelength_nm": 460, "reflectance_percent": 24}, "interband_ε2": {"0.5 eV": 10, "0.75 eV": 21, "1 eV": 14, "1.25 eV": 12, "1.5 eV": 11, "2 eV": 7.1, "3 eV": 6.1, "5 eV": 5.6}, "plasmonic_quality_−ε1/ε2_at_633_nm": 0.38, "colour_CIELAB": {"L*": 67, "a*": 5, "b*": 17, "C*": 18}, "sunlight_absorbed_by_an_opaque_piece_percent": 52, "daylight_through_a_10_nm_film_percent": 54, "width_of_hyperbolic_range_eV": 0.0, "absorption_of_a_small_sphere_in_water_um2_per_um3": {"400 to 700 nm": 25, "700 to 1350 nm": 9.4}, "mean_interband_ε2_from_800_to_2500_nm": 14}, "structure": {"cell": {"a": 5.077, "c": 5.518}, "sites": [["Ba", "1a", 0, 0, 0], ["Sr", "1b", "1/3", "2/3", 0.4659], ["Pt", "1c", "2/3", "1/3", 0.2359], ["Au", "1c", "2/3", "1/3", 0.728]], "relaxed_in": "r²SCAN", "starting_structure": "a calculated one from the Alexandria database"}, "ground_state": {"method": "r²SCAN", "program": "dft", "energy_above_hull_meV_per_atom": 43, "magnetic_order": "none"}, "notes_on_the_results": {"notes": ["The free electrons' plasma energy is 4.18 eV (2.6 across c and 6.2 along c). The plasmon is given for light polarised along c, where the crystal conducts best. That polarisation's ε₁ first rises through zero at 5.64 eV, but with an ε₂ of 2.4 that is too damped to count as a plasmon. With such a loss a zero counts only if its width is under a fifth of its energy, and this one's width is 3.36 eV. The lowest zero that is sharp, or has little loss, is the plasmon at 7.97 eV. By axis, the lowest plasmons are: none under 8 eV (a zero at 0.53 eV is too damped) across c and 7.97 eV (a zero at 5.64 eV is too damped) along c.", "Up to 8 eV, the mean ε₂ of the transitions between bands has local peaks of 22 at 0.8 eV and 7.0 at 4.6 eV. For light polarised along c, the ε₂ of the transitions between bands is already over 1 at 0.3 eV, the lowest energy that is looked at, so no onset is given. A clear window, in which it stays under 1 just above the plasmon, is looked for only where the plasmon lies under 5 eV.", "At 633 nm, by axis, ε is −1.9 + 7.5i across c and −5.2 + 8.8i along c. Depending on the polarisation, it reflects 44% across c and 56% along c, a contrast of 12 points.", "Between 0.5 and 5 eV, a small sphere of it in water absorbs with its most prominent peak at 2.32 eV, where its cross-section for each volume is 35 μm² per μm³ and ε is −0.58 + 4.5i for the polarisation that absorbs most. By 5 eV that cross-section has risen further, to 88. The sphere's plasmon needs ε₁ near −3.5 and a small ε₂.", "From 2.39 eV to 4.94 eV, ε₁ is negative for one polarisation and positive for another, and that is the widest of several such stretches. But to count as hyperbolic it has to be larger in size than ε₂ in both, and no such range is 0.05 eV wide. Within that stretch it comes nearest at 3.60 eV, where ε is 4.8 + 4.9i across c and −4.7 + 5.9i along c."]}, "run_times": {"this_property": ["r²SCAN single point with independent-particle optics (4 atoms, 486 k-points, 79 bands, k·p interpolation between the k-points): 56 s on 4 vCPUs (AMD EPYC)."]}}